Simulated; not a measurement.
{"formula": "BaAgAuGeSe4", "space_group": "C2", "property": "infrared spectrum", "method": {"name": "r²SCAN+rVV10, from the harmonic vibrations at Γ and the Born charges, with the response to a field in r²SCAN", "program": "dft", "known_error": "In our tests of r²SCAN on 200 measured infrared and Raman lines of 41 crystals, half of the frequencies were within 1.6% and nine in ten within 7%, soft ones worst, but no intensity was compared with a measurement."}, "notes": ["By symmetry, the optical modes are 9A + 12B, seen in both Raman and infrared spectra.", "Only a few kinds of bond are examined in naming a mode's motion, so it may also stretch others.", "The lines are at their harmonic, transverse frequencies. Stability away from Γ wasn't calculated. Intensities are areas, averaged over directions and for a mole of the formula as it's written. A relative one has the largest as 100. Brackets give the direction of the field that is absorbed. Only the main shares of the kinetic energy are given.", "The values leave out spin–orbit coupling.", "The remaining notes are on the crystal's structure and ground state.", "r²SCAN+rVV10 puts Cu's and Ag's filled d levels too high, so such a compound's gap is typically 0.6 to 1.1 eV too narrow, and can close."], "caution": "Some of these results are doubtful; see the notes after them.", "values": {"infrared_active_lines": 21, "strongest_line_cm-1": 259, "its_intensity_km_per_mol": 193, "total_intensity_km_per_mol": 1010, "highest_polar_longitudinal_frequency_cm-1": 292, "lines": [{"frequency_cm-1": 31, "symmetry": "B (⊥ b)", "relative_intensity": 0, "raman_active": true, "kinetic_energy": "Ba 35%, Se 32%, Au 22%"}, {"frequency_cm-1": 35, "symmetry": "B (⊥ b)", "relative_intensity": 6, "raman_active": true, "kinetic_energy": "Ba 49%, Se 34%"}, {"frequency_cm-1": 42, "symmetry": "B (⊥ b)", "relative_intensity": 7, "raman_active": true, "kinetic_energy": "Ag 67%, Au 25%"}, {"frequency_cm-1": 50, "symmetry": "A (∥ b)", "relative_intensity": 0, "raman_active": true, "kinetic_energy": "Au 31%, Ag 29%, Ba 22%"}, {"frequency_cm-1": 61, "symmetry": "B (⊥ b)", "relative_intensity": 20, "raman_active": true, "kinetic_energy": "Au 44%, Se 26%, Ag 16%"}, {"frequency_cm-1": 77, "symmetry": "B (⊥ b)", "relative_intensity": 8, "raman_active": true, "kinetic_energy": "Se 38%, Ge 20%, Ba 17%"}, {"frequency_cm-1": 87, "symmetry": "A (∥ b)", "relative_intensity": 11, "raman_active": true, "kinetic_energy": "Ag 56%, Au 32%"}, {"frequency_cm-1": 93, "symmetry": "A (∥ b)", "relative_intensity": 16, "raman_active": true, "kinetic_energy": "Ba 39%, Se 29%, Ge 17%"}, {"frequency_cm-1": 99, "symmetry": "B (⊥ b)", "relative_intensity": 25, "raman_active": true, "kinetic_energy": "Se 72%, Ba 24%"}, {"frequency_cm-1": 113, "symmetry": "A (∥ b)", "relative_intensity": 0, "raman_active": true, "kinetic_energy": "Se 99%"}, {"frequency_cm-1": 116, "symmetry": "B (⊥ b)", "relative_intensity": 31, "raman_active": true, "kinetic_energy": "Se 62%, Ba 32%"}, {"frequency_cm-1": 121, "symmetry": "B (⊥ b)", "relative_intensity": 5, "raman_active": true, "kinetic_energy": "Se 57%, Ge 28%"}, {"frequency_cm-1": 135, "symmetry": "A (∥ b)", "relative_intensity": 10, "raman_active": true, "kinetic_energy": "Se 92%"}, {"frequency_cm-1": 146, "symmetry": "A (∥ b)", "relative_intensity": 48, "raman_active": true, "kinetic_energy": "Se 83%"}, {"frequency_cm-1": 184, "symmetry": "A (∥ b)", "relative_intensity": 4, "raman_active": true, "kinetic_energy": "Se 99%", "motion": "stretches Au–Se"}, {"frequency_cm-1": 195, "symmetry": "B (⊥ b)", "relative_intensity": 37, "raman_active": true, "kinetic_energy": "Ag 49%, Se 49%"}, {"frequency_cm-1": 200, "symmetry": "A (∥ b)", "relative_intensity": 0, "raman_active": true, "kinetic_energy": "Se 99%"}, {"frequency_cm-1": 216, "symmetry": "B (⊥ b)", "relative_intensity": 30, "raman_active": true, "kinetic_energy": "Se 63%, Au 35%", "motion": "stretches Au–Se"}, {"frequency_cm-1": 259, "symmetry": "B (⊥ b)", "relative_intensity": 100, "raman_active": true, "kinetic_energy": "Ge 56%, Se 44%", "motion": "stretches Ge–Se"}, {"frequency_cm-1": 273, "symmetry": "A (∥ b)", "relative_intensity": 78, "raman_active": true, "kinetic_energy": "Ge 59%, Se 41%", "motion": "stretches Ge–Se"}, {"frequency_cm-1": 282, "symmetry": "B (⊥ b)", "relative_intensity": 87, "raman_active": true, "kinetic_energy": "Ge 59%, Se 41%", "motion": "stretches Ge–Se"}]}, "structure": {"cell": {"a": 9.983, "b": 8.336, "c": 6.89, "beta": 131.18}, "sites": [["Ag", "2a", 0, 0, 0], ["Ba", "2b", 0, 0.6793, 0.5], ["Au", "2a", 0, 0.3456, 0], ["Ge", "2b", 0, 0.175, 0.5], ["Se", "4c", 0.1827, 0.3394, 0.8778], ["Se", "4c", 0.1869, 0.0111, 0.4899]], "relaxed_in": "r²SCAN+rVV10", "starting_structure": "a calculated one from the Open Quantum Materials Database"}, "ground_state": {"method": "r²SCAN+rVV10", "program": "dft", "energy_above_hull_meV_per_atom": 9, "magnetic_order": "none"}, "notes_on_the_results": {"notes": ["The second strongest line, at 282 cm⁻¹, is 87% as strong as the strongest, so a small error could make them change places.", "The Born charges, as means over directions and each element's atoms, are 1.08 for Ag, 2.86 for Ba, 0.62 for Au, 2.62 for Ge and −1.79 for Se. A line's dipole needn't follow from the mean Born charges, since their principal values run from −0.08 to 1.09 for Au, from 2.01 to 3.08 for Ge and from −2.39 to −1.33 for Se."]}, "run_times": {"this_property": ["r²SCAN+rVV10 finite-difference Γ-point phonons with their ground state (8 atoms, 180 k-points): 4.0 min on 16 vCPUs (Intel Xeon).", "r²SCAN DFPT permittivity and Born charges with their ground state (8 atoms, 180 k-points, further k-points of its own for the field's response): 2.4 min on 16 vCPUs (AMD EPYC).", "Together these used 1.7 vCPU-hours."]}}